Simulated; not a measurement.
{"subject": "A step of wet etching: the Ge–Si bond of Ge(SiH₃)F₂–SiH₃, attacked in water by HF₂⁻, with 3 further water molecules", "context": "The cluster is a free molecule that stands for one site of SiGe, with no lattice to hold it. The etchant is met in buffered and dilute HF. Clusters and etchants are crossed systematically, so this needn't be a workable etch, and one step's rate isn't a film's etch rate.", "cluster_smiles": "[F][Ge:1]([F])([SiH3])[SiH3:2]", "etchant_smiles": "[F-:3].F", "numbered_atoms": "1 is the centre, 2 leaves it, and 3 or an atom like it attacks. Protons on N, O, S and halogens are free to move, so the names are of the starting forms.", "total_charge": -1, "method": {"search": "A learned potential (OrbMol-v2), with a correction for the solvent that we fitted to DFT, searched at random for the complexes, intermediates and saddles, with protons passing directly or by way of the other molecules. It kept only paths on which the named etchant breaks the named bond, though a water may bind the centre too, and which leave the cluster's other bonds whole. So an attack by another of the molecules, on another bond or on a capping group may be faster. Most of that search ran on a quicker network that we taught to copy the potential, which then refined the lowest. All structures are closed shells, so no path by way of radicals, or of the solid's own electrons and holes, was searched.", "structures_and_vibrations": "B3LYP-D4 in PySCF, in a C-PCM continuum of water with SMD's radii (but at least 2 Å for metals), then converged the lowest candidates, followed each saddle downhill to both its ends by relaxations in short steps, and gave the vibrations, by differences of its forces. Its basis is def2-SVP on H to F, and def2-TZVP on heavier atoms without the main groups' f functions, with diffuse functions on N, chalcogens and halogens. Every structure, vibration and energy here is from DFT or beyond. ", "energies": "Final energies are single points by PySCF, in the def2-TZVPD basis with density fitting, in SMD's continuum of water at 25 °C, with SMD18's radii for Br and I and at least 2 Å for each metal. Elements past Kr have def2's scalar-relativistic core potentials, and there is no other relativity, no spin–orbit coupling and no counterpoise correction. The second continuum is C-PCM, with 1.2 times the van der Waals radii (1.32 Å for H, and at least 2.4 Å for metals) and no surface tensions. The values in a vacuum are on the same structures. There most ions with two or more negative charges don't bind their last electrons, which only the basis holds in. CCSD(T) is a composite estimate of its basis limit in a vacuum, with ωB97M-V's solvation energy added: Hartree–Fock in quadruple zeta, MP2's correlation extrapolated from triple and quadruple zeta (both by PySCF), and Psi4's DLPNO-CCSD(T) less its local MP2 in triple zeta, with its normal cut-offs, but for a tight one on pairs and looser ones on triples. The bases are jun-cc-pV(n+d)Z for H, B to F and Al to Cl, cc-pwCVnZ for the d block, and aug-cc-pwCVnZ less its highest diffuse shell for the heavier p block, with core potentials from Cu on. The d block's outer cores and the heavier p block's d shells are correlated, and other cores are frozen. On 14 small reactions of ours, the local approximation was 0.014 eV (0.6% of their mean size) from canonical CCSD(T) on average, and at most 0.04 eV (3%), and bound every complex a little too weakly.", "charges_and_bond_orders": "Charges, Wiberg's bond orders (both in intrinsic atomic orbitals) and frontier levels are ωB97M-V's in SMD. Atoms are numbered by their lines in that point's own structure, and angles are in degrees.", "free_energies": "A free energy adds to each method's energy the zero-point and thermal terms of a rigid rotor and harmonic oscillator, with Grimme's free-rotor entropy for soft modes, at 1 mol/L. Each state is the lowest arrangement that was found for it, with no symmetry number or entropy of conformers, so values are for one bond. Changes of conformer and of hydrogen bonds, the moves of protons away from an intermediate's centre or within the reactants' and products' complexes, and a metal's uptake of water are all taken to be fast.", "barriers_and_rates": "The barrier is the largest rise in free energy along the path, from the separate reactants, their complex, or any intermediate that is reached before that rise's top. B3LYP-D4, with estimated thermal terms, judges which minima off the path are so reached. But where such a minimum seemed deep enough to raise the barrier, and its way in lay within about 30 kJ/mol of that top, ωB97M-V at 25 °C settles it for all methods. Every method's barrier is along the path that is lowest by ωB97M-V, which needn't be its own lowest. Rates are Eyring's, with no tunnelling or recrossing. The continuum is that of pure water at 25 °C at every temperature, which is a rough stand-in for a hot or concentrated bath, and its own entropy is counted in the energy. Bringing molecules together costs a gas's entropy here, so a barrier from the separate reactants probably grows too fast with temperature, by roughly 15 kJ/mol in 100 K, and these rates give no reliable activation energy."}, "known_errors": "These calculations missed their check against measurements, in every method. On 31 measured rates of molecules in water, ωB97M-V's barriers are 13 kJ/mol (17%) off on average, which is over a hundredfold in rate. It orders 49 of 53 clearly different pairs of molecules' rates rightly, but its differences are about as far off as the measured ones are large. Against 19 etch rates of Si, Ge and their compounds, each taken as one site's barrier, it's 27 kJ/mol (30%) off, and orders only 16 of 21 clear pairs rightly, so it doesn't predict selectivities. Its 22 activation energies are 30 kJ/mol (51%) too low on average. No molecule tested an oxidation, fluoride's attack on Si, or any bond of Si or Ge but Si–O, and nothing tested HfO₂, ZrO₂, a low-k film or any III–V compound but AlN. For bonds of Ge, ωB97M-V rightly makes SiGe slower than Si in TMAH, but with a barrier 40 kJ/mol (46%) too high. That of Ge in H₂O₂ is 57 (83%) too high, which wrongly makes it slower than Si there, though it really etches far faster. In our own tests, three new searches in place of the one, with an earlier and less thorough way of following them up, moved 102 barriers by 4 kJ/mol (6%) on average, 13 of them by over 10, and by at most 26. Converging and vibrating the structures again in a triple-zeta basis on every atom moved 21 smaller cases' barriers by 1.2 kJ/mol (1.4%) on average, and by at most 4. The forces leave out the grid's response. Adding it, on a finer grid, moved 34 structures' free energies by 0.3 kJ/mol on average (0.4% of a typical barrier), and by at most 3.", "separate_reactants": {"about": "The zero of every level is the cluster alone at 1 mol/L, and the etchant together with its waters at 1 mol/L, each in the continuum. The etchant's waters are arranged as in a further search, for forms with fewer hydrogen bonds, whose softer vibrations lower the free energy. ", "cluster": {"centre": "Ge2", "centre's_charge": 0.97, "centre's_neighbours": [{"atoms": "Ge2–Si5", "group": "SiH₃, which leaves", "length_ang": 2.411, "bond_order": 0.93, "charge": 0.45}, {"atoms": "Ge2–F1", "group": "F", "length_ang": 1.804, "bond_order": 0.61, "charge": -0.59, "hydrogen_bonds_accepted": 0, "angle_from_the_leaving_atom": 105}, {"atoms": "Ge2–F3", "group": "F", "length_ang": 1.803, "bond_order": 0.61, "charge": -0.59, "hydrogen_bonds_accepted": 0, "angle_from_the_leaving_atom": 105}, {"atoms": "Ge2–Si4", "group": "SiH₃", "length_ang": 2.412, "bond_order": 0.93, "charge": 0.45, "angle_from_the_leaving_atom": 132}], "highest_filled_eV": -9.785, "lowest_empty_eV": 0.693}, "etchant_with_its_waters": {"molecules": "HF₂⁻ + 3 H₂O", "highest_filled_eV": -11.33, "imaginary_modes_counted_as_real_per_cm": ["52i"]}}, "mechanism": "associative: the centre takes a new group, and the bond breaks afterwards", "lowest_path_found": [{"point": "the reactants' complex", "molecules": "GeSi₂H₆F₂ + HF₂⁻ + 3 H₂O", "free_energy_at_25_C_kJ_per_mol": {"ωB97M-V": 19.8, "PBE0-D3(BJ)": 28.8, "r²SCAN-D4": 19.9, "LC-ωPBE-D3(BJ)": 26.5, "ωB97M-V in C-PCM": 9.7}, "energy_without_thermal_terms_by_ωB97M-V_kJ_per_mol": -52.8, "centre": "Ge2", "centre's_charge": 0.95, "centre's_neighbours": [{"atoms": "Ge2–Si5", "group": "SiH₃, which leaves", "length_ang": 2.386, "bond_order": 0.94, "charge": 0.45}, {"atoms": "Ge2–F1", "group": "F", "length_ang": 1.829, "bond_order": 0.56, "charge": -0.62, "hydrogen_bonds_accepted": 0, "angle_from_the_leaving_atom": 105}, {"atoms": "Ge2–F3", "group": "F", "length_ang": 1.833, "bond_order": 0.55, "charge": -0.62, "hydrogen_bonds_accepted": 0, "angle_from_the_leaving_atom": 105}, {"atoms": "Ge2–Si4", "group": "SiH₃", "length_ang": 2.387, "bond_order": 0.94, "charge": 0.45, "angle_from_the_leaving_atom": 135}]}, {"point": "saddle 1", "what": "Between the two ends of its descents, Ge2–O9 forms, H21 moves from O10 to F7 and H23 moves from O9 to O10.", "unstable_mode_per_cm": "755i", "that_mode_mostly_changes": ["O9–H23", "O10–H23"], "free_energy_at_25_C_kJ_per_mol": {"ωB97M-V": 71.7, "PBE0-D3(BJ)": 63.2, "r²SCAN-D4": 51.5, "LC-ωPBE-D3(BJ)": 68.8, "ωB97M-V in C-PCM": 63.5}, "energy_without_thermal_terms_by_ωB97M-V_kJ_per_mol": 7.2, "centre": "Ge2", "centre's_charge": 0.93, "centre's_neighbours": [{"atoms": "Ge2–Si5", "group": "SiH₃, which leaves", "length_ang": 2.397, "bond_order": 0.94, "charge": 0.43}, {"atoms": "Ge2–F1", "group": "F", "length_ang": 1.92, "bond_order": 0.44, "charge": -0.67, "hydrogen_bonds_accepted": 0, "angle_from_the_leaving_atom": 91}, {"atoms": "Ge2–F3", "group": "F", "length_ang": 1.814, "bond_order": 0.58, "charge": -0.6, "hydrogen_bonds_accepted": 0, "angle_from_the_leaving_atom": 113}, {"atoms": "Ge2–Si4", "group": "SiH₃", "length_ang": 2.397, "bond_order": 0.94, "charge": 0.43, "angle_from_the_leaving_atom": 134}, {"atoms": "Ge2–O9", "group": "OH", "length_ang": 2.14, "bond_order": 0.35, "charge": -0.74, "hydrogen_bonds_accepted": 2, "angle_from_the_leaving_atom": 91}], "other_changing_bonds": [{"atoms": "F7–H21", "length_ang": 1.282, "bond_order": 0.29}, {"atoms": "O9–H23", "length_ang": 1.263, "bond_order": 0.38}, {"atoms": "O10–H21", "length_ang": 1.1, "bond_order": 0.54}, {"atoms": "O10–H23", "length_ang": 1.165, "bond_order": 0.47}]}, {"point": "intermediate 1", "what": "an adduct", "molecules": "GeSi₂H₇OF₂⁻ + HF₂⁻ + H₃O⁺ + H₂O", "free_energy_at_25_C_kJ_per_mol": {"ωB97M-V": 49.7, "PBE0-D3(BJ)": 43.8, "r²SCAN-D4": 32.8, "LC-ωPBE-D3(BJ)": 50.5, "ωB97M-V in C-PCM": 43.9}, "energy_without_thermal_terms_by_ωB97M-V_kJ_per_mol": -29.0, "centre": "Ge2", "centre's_charge": 0.93, "centre's_neighbours": [{"atoms": "Ge2–Si5", "group": "SiH₃, which leaves", "length_ang": 2.396, "bond_order": 0.94, "charge": 0.41}, {"atoms": "Ge2–F1", "group": "F", "length_ang": 1.923, "bond_order": 0.44, "charge": -0.68, "hydrogen_bonds_accepted": 0, "angle_from_the_leaving_atom": 92}, {"atoms": "Ge2–F3", "group": "F", "length_ang": 2.072, "bond_order": 0.31, "charge": -0.64, "hydrogen_bonds_accepted": 1, "angle_from_the_leaving_atom": 91}, {"atoms": "Ge2–Si4", "group": "SiH₃", "length_ang": 2.394, "bond_order": 0.94, "charge": 0.42, "angle_from_the_leaving_atom": 130}, {"atoms": "Ge2–O8", "group": "OH", "length_ang": 1.845, "bond_order": 0.69, "charge": -0.84, "hydrogen_bonds_accepted": 1, "angle_from_the_leaving_atom": 115}]}, {"point": "saddle 2", "what": "Between the two ends of its descents, Ge2–F6 forms, Ge2–O9 breaks and H21 moves from F6 to O9.", "unstable_mode_per_cm": "40i", "that_mode_mostly_changes": ["Ge2–O9", "Ge2–F6"], "free_energy_at_25_C_kJ_per_mol": {"ωB97M-V": 70.7, "PBE0-D3(BJ)": 72.6, "r²SCAN-D4": 64.2, "LC-ωPBE-D3(BJ)": 74.0, "ωB97M-V in C-PCM": 61.0}, "energy_without_thermal_terms_by_ωB97M-V_kJ_per_mol": -6.6, "centre": "Ge2", "centre's_charge": 0.92, "centre's_neighbours": [{"atoms": "Ge2–Si5", "group": "SiH₃, which leaves", "length_ang": 2.399, "bond_order": 0.94, "charge": 0.45}, {"atoms": "Ge2–F1", "group": "F", "length_ang": 1.824, "bond_order": 0.57, "charge": -0.57, "hydrogen_bonds_accepted": 1, "angle_from_the_leaving_atom": 111}, {"atoms": "Ge2–F3", "group": "F", "length_ang": 1.853, "bond_order": 0.53, "charge": -0.63, "hydrogen_bonds_accepted": 0, "angle_from_the_leaving_atom": 97}, {"atoms": "Ge2–Si4", "group": "SiH₃", "length_ang": 2.398, "bond_order": 0.94, "charge": 0.46, "angle_from_the_leaving_atom": 135}, {"atoms": "Ge2–F6", "group": "F", "length_ang": 3.11, "bond_order": 0, "charge": -0.77, "hydrogen_bonds_accepted": 1, "angle_from_the_leaving_atom": 70}, {"atoms": "Ge2–O9", "group": "OH₂", "length_ang": 2.541, "bond_order": 0.17, "charge": -0.77, "hydrogen_bonds_accepted": 1, "angle_from_the_leaving_atom": 83}], "other_changing_bonds": [{"atoms": "F6–H21", "length_ang": 1.348, "bond_order": 0.24}, {"atoms": "O9–H21", "length_ang": 1.062, "bond_order": 0.6}]}, {"point": "intermediate 2", "what": "an adduct", "molecules": "GeSi₂H₆F₃⁻ + HF + 3 H₂O", "free_energy_at_25_C_kJ_per_mol": {"ωB97M-V": 18.6, "PBE0-D3(BJ)": 22.2, "r²SCAN-D4": 10.3, "LC-ωPBE-D3(BJ)": 25.9, "ωB97M-V in C-PCM": 16.9}, "energy_without_thermal_terms_by_ωB97M-V_kJ_per_mol": -59.4, "centre": "Ge2", "centre's_charge": 0.96, "centre's_neighbours": [{"atoms": "Ge2–Si5", "group": "SiH₃, which leaves", "length_ang": 2.395, "bond_order": 0.94, "charge": 0.44}, {"atoms": "Ge2–F1", "group": "F", "length_ang": 1.942, "bond_order": 0.42, "charge": -0.65, "hydrogen_bonds_accepted": 1, "angle_from_the_leaving_atom": 95}, {"atoms": "Ge2–F3", "group": "F", "length_ang": 1.833, "bond_order": 0.55, "charge": -0.57, "hydrogen_bonds_accepted": 1, "angle_from_the_leaving_atom": 110}, {"atoms": "Ge2–Si4", "group": "SiH₃", "length_ang": 2.4, "bond_order": 0.94, "charge": 0.42, "angle_from_the_leaving_atom": 133}, {"atoms": "Ge2–F7", "group": "F", "length_ang": 1.995, "bond_order": 0.37, "charge": -0.65, "hydrogen_bonds_accepted": 1, "angle_from_the_leaving_atom": 88}]}, {"point": "saddle 3", "what": "Between the two ends of its descents, Ge2–F6 forms and H20 moves from F6 to O9.", "unstable_mode_per_cm": "97i", "that_mode_mostly_changes": ["F6–H20"], "free_energy_at_25_C_kJ_per_mol": {"ωB97M-V": 90.8, "PBE0-D3(BJ)": 94.1, "r²SCAN-D4": 70.9, "LC-ωPBE-D3(BJ)": 101.5, "ωB97M-V in C-PCM": 92.4}, "energy_without_thermal_terms_by_ωB97M-V_kJ_per_mol": 14.4, "centre": "Ge2", "centre's_charge": 1.11, "centre's_neighbours": [{"atoms": "Ge2–Si5", "group": "SiH₃, which leaves", "length_ang": 2.446, "bond_order": 0.86, "charge": 0.29}, {"atoms": "Ge2–F1", "group": "F", "length_ang": 2.009, "bond_order": 0.35, "charge": -0.62, "hydrogen_bonds_accepted": 1, "angle_from_the_leaving_atom": 168}, {"atoms": "Ge2–F3", "group": "F", "length_ang": 1.91, "bond_order": 0.44, "charge": -0.68, "hydrogen_bonds_accepted": 0, "angle_from_the_leaving_atom": 96}, {"atoms": "Ge2–Si4", "group": "SiH₃", "length_ang": 2.435, "bond_order": 0.87, "charge": 0.32, "angle_from_the_leaving_atom": 109}, {"atoms": "Ge2–F6", "group": "F", "length_ang": 1.893, "bond_order": 0.46, "charge": -0.65, "hydrogen_bonds_accepted": 0, "angle_from_the_leaving_atom": 88}, {"atoms": "Ge2–F7", "group": "F", "length_ang": 1.998, "bond_order": 0.36, "charge": -0.64, "hydrogen_bonds_accepted": 1, "angle_from_the_leaving_atom": 90}], "other_changing_bonds": [{"atoms": "F6–H20", "length_ang": 2.721, "bond_order": 0}]}, {"point": "intermediate 3", "what": "an adduct", "molecules": "GeSi₂H₆F₄²⁻ + H₃O⁺ + 2 H₂O", "free_energy_at_25_C_kJ_per_mol": {"ωB97M-V": 78.3, "PBE0-D3(BJ)": 82.1, "r²SCAN-D4": 60.2, "LC-ωPBE-D3(BJ)": 91.5, "ωB97M-V in C-PCM": 76.6}, "energy_without_thermal_terms_by_ωB97M-V_kJ_per_mol": -4.3, "centre": "Ge2", "centre's_charge": 1.09, "centre's_neighbours": [{"atoms": "Ge2–Si5", "group": "SiH₃, which leaves", "length_ang": 2.437, "bond_order": 0.87, "charge": 0.32}, {"atoms": "Ge2–F1", "group": "F", "length_ang": 1.891, "bond_order": 0.46, "charge": -0.67, "hydrogen_bonds_accepted": 0, "angle_from_the_leaving_atom": 95}, {"atoms": "Ge2–F3", "group": "F", "length_ang": 1.959, "bond_order": 0.39, "charge": -0.62, "hydrogen_bonds_accepted": 1, "angle_from_the_leaving_atom": 165}, {"atoms": "Ge2–Si4", "group": "SiH₃", "length_ang": 2.436, "bond_order": 0.87, "charge": 0.32, "angle_from_the_leaving_atom": 110}, {"atoms": "Ge2–F6", "group": "F", "length_ang": 2.052, "bond_order": 0.33, "charge": -0.62, "hydrogen_bonds_accepted": 1, "angle_from_the_leaving_atom": 89}, {"atoms": "Ge2–F7", "group": "F", "length_ang": 1.955, "bond_order": 0.4, "charge": -0.62, "hydrogen_bonds_accepted": 1, "angle_from_the_leaving_atom": 85}]}, {"point": "saddle 4", "what": "Between the two ends of its descents, Ge2–Si5 breaks.", "unstable_mode_per_cm": "100i", "that_mode_mostly_changes": ["Ge2–Si5"], "free_energy_at_25_C_kJ_per_mol": {"ωB97M-V": 151.1, "PBE0-D3(BJ)": 152.9, "r²SCAN-D4": 135.4, "LC-ωPBE-D3(BJ)": 171.6, "ωB97M-V in C-PCM": 153.4}, "energy_without_thermal_terms_by_ωB97M-V_kJ_per_mol": 70.8, "centre": "Ge2", "centre's_charge": 1.41, "centre's_neighbours": [{"atoms": "Ge2–Si5", "group": "SiH₃, which leaves", "length_ang": 3.373, "bond_order": 0.16, "charge": -0.26}, {"atoms": "Ge2–F1", "group": "F", "length_ang": 1.971, "bond_order": 0.38, "charge": -0.61, "hydrogen_bonds_accepted": 1, "angle_from_the_leaving_atom": 101}, {"atoms": "Ge2–F3", "group": "F", "length_ang": 1.858, "bond_order": 0.5, "charge": -0.65, "hydrogen_bonds_accepted": 0, "angle_from_the_leaving_atom": 82}, {"atoms": "Ge2–Si4", "group": "SiH₃", "length_ang": 2.38, "bond_order": 0.91, "charge": 0.43, "angle_from_the_leaving_atom": 76}, {"atoms": "Ge2–F6", "group": "F", "length_ang": 1.814, "bond_order": 0.55, "charge": -0.56, "hydrogen_bonds_accepted": 1, "angle_from_the_leaving_atom": 73}, {"atoms": "Ge2–F7", "group": "F", "length_ang": 1.809, "bond_order": 0.56, "charge": -0.61, "hydrogen_bonds_accepted": 0, "angle_from_the_leaving_atom": 168}], "other_imaginary_modes_counted_as_real_per_cm": ["53i"]}, {"point": "intermediate 4", "what": "an intermediate with the bond broken and a new group on the centre", "molecules": "GeSiH₃F₄⁻ + SiH₃⁻ + H₃O⁺ + 2 H₂O", "free_energy_at_25_C_kJ_per_mol": {"ωB97M-V": 139.4, "PBE0-D3(BJ)": 140.1, "r²SCAN-D4": 126.2, "LC-ωPBE-D3(BJ)": 158.5, "ωB97M-V in C-PCM": 143.4}, "energy_without_thermal_terms_by_ωB97M-V_kJ_per_mol": 63.6, "centre": "Ge2", "centre's_charge": 1.47, "centre's_neighbours": [{"atoms": "Ge2–Si5", "group": "SiH₃, which leaves", "length_ang": 5.671, "bond_order": 0, "charge": -0.27}, {"atoms": "Ge2–F1", "group": "F", "length_ang": 1.861, "bond_order": 0.5, "charge": -0.65, "hydrogen_bonds_accepted": 0, "angle_from_the_leaving_atom": 102}, {"atoms": "Ge2–F3", "group": "F", "length_ang": 1.784, "bond_order": 0.61, "charge": -0.59, "hydrogen_bonds_accepted": 0, "angle_from_the_leaving_atom": 167}, {"atoms": "Ge2–Si4", "group": "SiH₃", "length_ang": 2.395, "bond_order": 0.91, "charge": 0.42, "angle_from_the_leaving_atom": 44}, {"atoms": "Ge2–F6", "group": "F", "length_ang": 1.935, "bond_order": 0.41, "charge": -0.61, "hydrogen_bonds_accepted": 1, "angle_from_the_leaving_atom": 84}, {"atoms": "Ge2–F7", "group": "F", "length_ang": 1.801, "bond_order": 0.58, "charge": -0.57, "hydrogen_bonds_accepted": 1, "angle_from_the_leaving_atom": 80}]}, {"point": "saddle 5", "what": "Between the two ends of its descents, H17 moves from O9 to O8 and H19 moves from O8 to Si5.", "unstable_mode_per_cm": "593i", "that_mode_mostly_changes": ["O8–H17", "O9–H17"], "free_energy_at_25_C_kJ_per_mol": {"ωB97M-V": 134.4, "PBE0-D3(BJ)": 134.1, "r²SCAN-D4": 117.8, "LC-ωPBE-D3(BJ)": 151.7, "ωB97M-V in C-PCM": 135.0}, "energy_without_thermal_terms_by_ωB97M-V_kJ_per_mol": 66.0, "note": "By ωB97M-V, with the thermal terms, it lies under a neighbouring minimum, and so is no barrier from that side.", "centre": "Ge2", "centre's_charge": 1.47, "centre's_neighbours": [{"atoms": "Ge2–Si5", "group": "SiH₃, which leaves", "length_ang": 4.95, "bond_order": 0, "charge": -0.24}, {"atoms": "Ge2–F1", "group": "F", "length_ang": 1.803, "bond_order": 0.57, "charge": -0.57, "hydrogen_bonds_accepted": 1, "angle_from_the_leaving_atom": 71}, {"atoms": "Ge2–F3", "group": "F", "length_ang": 1.786, "bond_order": 0.61, "charge": -0.59, "hydrogen_bonds_accepted": 0, "angle_from_the_leaving_atom": 177}, {"atoms": "Ge2–Si4", "group": "SiH₃", "length_ang": 2.393, "bond_order": 0.91, "charge": 0.42, "angle_from_the_leaving_atom": 56}, {"atoms": "Ge2–F6", "group": "F", "length_ang": 1.858, "bond_order": 0.5, "charge": -0.65, "hydrogen_bonds_accepted": 0, "angle_from_the_leaving_atom": 93}, {"atoms": "Ge2–F7", "group": "F", "length_ang": 1.934, "bond_order": 0.41, "charge": -0.63, "hydrogen_bonds_accepted": 1, "angle_from_the_leaving_atom": 91}], "other_changing_bonds": [{"atoms": "Si5–H19", "length_ang": 2.182, "bond_order": 0.25}, {"atoms": "O8–H17", "length_ang": 1.234, "bond_order": 0.4}, {"atoms": "O8–H19", "length_ang": 1.045, "bond_order": 0.63}, {"atoms": "O9–H17", "length_ang": 1.19, "bond_order": 0.44}]}, {"point": "the products' complex", "molecules": "GeSiH₃F₄⁻ + SiH₄ + 3 H₂O", "free_energy_at_25_C_kJ_per_mol": {"ωB97M-V": -26.0, "PBE0-D3(BJ)": -2.1, "r²SCAN-D4": -24.2, "LC-ωPBE-D3(BJ)": -11.4, "ωB97M-V in C-PCM": -28.1}, "energy_without_thermal_terms_by_ωB97M-V_kJ_per_mol": -92.9, "centre": "Ge2", "centre's_charge": 1.47, "centre's_neighbours": [{"atoms": "Ge2–Si5", "group": "SiH₄, which leaves", "length_ang": 4.117, "bond_order": 0, "charge": 0.57}, {"atoms": "Ge2–F1", "group": "F", "length_ang": 1.8, "bond_order": 0.57, "charge": -0.56, "hydrogen_bonds_accepted": 1}, {"atoms": "Ge2–F3", "group": "F", "length_ang": 1.86, "bond_order": 0.5, "charge": -0.65, "hydrogen_bonds_accepted": 0}, {"atoms": "Ge2–Si4", "group": "SiH₃", "length_ang": 2.394, "bond_order": 0.91, "charge": 0.41}, {"atoms": "Ge2–F6", "group": "F", "length_ang": 1.787, "bond_order": 0.61, "charge": -0.59, "hydrogen_bonds_accepted": 0}, {"atoms": "Ge2–F7", "group": "F", "length_ang": 1.914, "bond_order": 0.43, "charge": -0.63, "hydrogen_bonds_accepted": 1}]}], "barrier": {"at_25_C_kJ_per_mol": {"ωB97M-V": 151.1, "PBE0-D3(BJ)": 152.9, "r²SCAN-D4": 135.4, "LC-ωPBE-D3(BJ)": 171.6, "ωB97M-V in C-PCM": 153.4}, "range_over_the_methods_kJ_per_mol": 36.2, "that_range_as_percent_of_ωB97M-V's_barrier": 24, "by_ωB97M-V_it_runs": "from the separate reactants to saddle 4", "its_parts_by_ωB97M-V_kJ_per_mol": {"energy_in_a_vacuum": 46.2, "the_continuum": 24.7, "zero_point_energy": 12.4, "thermal_enthalpy": -7.6, "minus_T_times_entropy": 75.4}, "the_same_rise_by_the_structures'_B3LYP-D4_kJ_per_mol": 181.7}, "rates": [{"celsius": 25, "barrier_by_ωB97M-V_kJ_per_mol": 151.1, "log10_of_the_rate_per_second_with_1_mol_per_L_of_etchant": {"ωB97M-V": -13.7, "PBE0-D3(BJ)": -14.0, "r²SCAN-D4": -10.9, "LC-ωPBE-D3(BJ)": -17.3, "ωB97M-V in C-PCM": -14.1}, "log10_of_the_dilute_rate_constant_from_the_separate_reactants_by_ωB97M-V_L_per_mol_s": -13.7}, {"celsius": 80, "barrier_by_ωB97M-V_kJ_per_mol": 163.9, "log10_of_the_rate_per_second_with_1_mol_per_L_of_etchant": {"ωB97M-V": -11.4, "PBE0-D3(BJ)": -11.6, "r²SCAN-D4": -9.0, "LC-ωPBE-D3(BJ)": -14.4, "ωB97M-V in C-PCM": -11.7}}], "another_path": {"mechanism": "associative: the centre takes a new group, and the bond breaks afterwards", "points": ["the reactants' complex", "saddle 1", "intermediate 1", "saddle 2", "intermediate 2", "saddle 3", "intermediate 3", {"point": "saddle 6", "what": "Between the two ends of its descents, Ge2–Si5 breaks and H23 moves from O8 to Si5.", "unstable_mode_per_cm": "105i", "that_mode_mostly_changes": ["Ge2–Si5", "Si5–H23"], "free_energy_at_25_C_kJ_per_mol": {"ωB97M-V": 154.3, "PBE0-D3(BJ)": 154.2, "r²SCAN-D4": 134.1, "LC-ωPBE-D3(BJ)": 171.9, "ωB97M-V in C-PCM": 151.9}, "energy_without_thermal_terms_by_ωB97M-V_kJ_per_mol": 75.5, "centre": "Ge2", "centre's_charge": 1.39, "centre's_neighbours": [{"atoms": "Ge2–Si5", "group": "SiH₃, which leaves", "length_ang": 3.283, "bond_order": 0.19, "charge": -0.18}, {"atoms": "Ge2–F1", "group": "F", "length_ang": 1.81, "bond_order": 0.56, "charge": -0.61, "hydrogen_bonds_accepted": 0, "angle_from_the_leaving_atom": 168}, {"atoms": "Ge2–F3", "group": "F", "length_ang": 1.818, "bond_order": 0.55, "charge": -0.57, "hydrogen_bonds_accepted": 1, "angle_from_the_leaving_atom": 78}, {"atoms": "Ge2–Si4", "group": "SiH₃", "length_ang": 2.394, "bond_order": 0.9, "charge": 0.43, "angle_from_the_leaving_atom": 80}, {"atoms": "Ge2–F6", "group": "F", "length_ang": 1.974, "bond_order": 0.38, "charge": -0.62, "hydrogen_bonds_accepted": 1, "angle_from_the_leaving_atom": 100}, {"atoms": "Ge2–F7", "group": "F", "length_ang": 1.857, "bond_order": 0.5, "charge": -0.64, "hydrogen_bonds_accepted": 0, "angle_from_the_leaving_atom": 78}], "other_changing_bonds": [{"atoms": "Si5–H23", "length_ang": 2.179, "bond_order": 0.22}, {"atoms": "O8–H23", "length_ang": 1.044, "bond_order": 0.63}]}, "the products' complex"], "barrier_at_25_C_kJ_per_mol": {"ωB97M-V": 154.3, "PBE0-D3(BJ)": 154.2, "r²SCAN-D4": 134.1, "LC-ωPBE-D3(BJ)": 171.9, "ωB97M-V in C-PCM": 151.9}}, "other_minima": [{"point": "intermediate 5", "what": "an adduct", "molecules": "GeSi₂H₈OF₂ + HF₂⁻ + 2 H₂O", "free_energy_at_25_C_kJ_per_mol": {"ωB97M-V": 32.1, "PBE0-D3(BJ)": 33.2, "r²SCAN-D4": 24.6, "LC-ωPBE-D3(BJ)": 37.9, "ωB97M-V in C-PCM": 22.9}, "energy_without_thermal_terms_by_ωB97M-V_kJ_per_mol": -43.9, "centre": "Ge2", "centre's_charge": 0.93, "centre's_neighbours": [{"atoms": "Ge2–Si5", "group": "SiH₃, which leaves", "length_ang": 2.398, "bond_order": 0.94, "charge": 0.45}, {"atoms": "Ge2–F1", "group": "F", "length_ang": 1.863, "bond_order": 0.51, "charge": -0.65, "hydrogen_bonds_accepted": 0, "angle_from_the_leaving_atom": 99}, {"atoms": "Ge2–F3", "group": "F", "length_ang": 1.82, "bond_order": 0.57, "charge": -0.57, "hydrogen_bonds_accepted": 1, "angle_from_the_leaving_atom": 111}, {"atoms": "Ge2–Si4", "group": "SiH₃", "length_ang": 2.402, "bond_order": 0.94, "charge": 0.44, "angle_from_the_leaving_atom": 135}, {"atoms": "Ge2–O8", "group": "OH₂", "length_ang": 2.369, "bond_order": 0.23, "charge": -0.77, "hydrogen_bonds_accepted": 0, "angle_from_the_leaving_atom": 82}]}], "net_reaction": {"about": "That bond's reaction with the neutral reagent, between separate molecules in the continuum with no explicit water, each at 1 mol/L but for water, which is pure. Against eight measured equilibria, ωB97M-V's net reactions are 28 kJ/mol (109%) too favourable for the four in which HF replaces a borate's OH, and 6 (47%) off on average for the rest. Against the NBS tables (Wagman et al., J. Phys. Chem. Ref. Data 11, Suppl. 2, 1982), ωB97M-V in SMD hydrates a lone HF 14 kJ/mol (43%) too weakly, and a water 4 kJ/mol (16%) too strongly, which by itself makes the side with HF too high.", "smiles": "F + [F][Ge]([F])([SiH3])[SiH3] >> [F][Ge]([F])([F])[SiH3] + [SiH4]", "free_energy_at_25_C_kJ_per_mol": {"ωB97M-V": -58.6, "PBE0-D3(BJ)": -41.5, "r²SCAN-D4": -57.0, "LC-ωPBE-D3(BJ)": -49.4, "CCSD(T)": -50.5, "ωB97M-V in C-PCM": -57.6}, "energy_without_thermal_terms_by_ωB97M-V_kJ_per_mol": -50.9}, "other_saddles_or_held_points": {"about": "These are the structures' own B3LYP-D4 energies, with no thermal terms, above the reactants' complex. None is on the paths above.", "list": [{"between": ["intermediate 5", "intermediate 2"], "is_a_saddle": true, "energy_kJ_per_mol": 36.0, "changing_bonds_ang": ["Ge–F 3.63", "Ge–O 3.13"]}, {"between": ["the products' complex", "a side reaction's product"], "is_a_saddle": true, "energy_kJ_per_mol": 152.7, "changing_bonds_ang": ["F–Ge 2.05", "F–H 1.54", "Ge–Si 3.23", "Si–H 2.21", "O–H 1.04"]}, {"between": ["intermediate 4", "intermediate 2"], "is_a_saddle": true, "energy_kJ_per_mol": 164.0, "changing_bonds_ang": ["Ge–Si 3.35", "O–H 1.43", "O–H 1.07"]}]}, "starts_in_the_search": 7393, "doubts": ["Some of these results are doubtful; see the notes after them."], "series": ["Ge–SiH₃, with F or SiH₃ on the centre, in which what changes is the number of SiH₃ groups on the centre", "Ge(SiH₃)–SiH₃, with H or F on the centre, in which what changes is the number of F groups on the centre", "Ge(SiH₃)–SiH₃, with OH or F on the centre, in which what changes is the number of F groups on the centre", "MF₂ with two M′H₃ groups, one of which leaves, in which what changes is the elements M and M′", "Ge(SiH₃)F₂–SiH₃ with each etchant"], "structures_ang": {"the separate cluster": ["F -0.388 0.747 -2.082", "Ge -0.264 -0.148 -0.521", "F -1.171 -1.633 -0.996", "Si -1.707 1.020 1.019", "Si 2.043 -0.828 -0.354", "H -3.036 1.134 0.375", "H -1.114 2.354 1.272", "H -1.778 0.223 2.265", "H 2.376 -1.550 -1.605", "H 2.866 0.393 -0.201", "H 2.173 -1.712 0.828"], "the reactants' complex": ["F -2.258 -0.643 2.239", "Ge -0.783 0.200 1.559", "F -0.545 1.211 3.069", "Si 0.949 -1.442 1.597", "Si -1.633 1.717 -0.075", "F -2.509 -3.230 -0.241", "F -1.257 -1.270 -0.489", "O 1.492 1.620 0.886", "O 2.198 1.017 -1.684", "O 0.418 -0.894 -2.464", "H 0.334 -2.782 1.760", "H 1.850 -1.178 2.748", "H 1.721 -1.384 0.338", "H -0.849 1.618 -1.324", "H -1.542 3.100 0.459", "H -3.057 1.391 -0.336", "H 1.756 1.463 -0.055", "H -1.962 -2.374 -0.346", "H 1.405 2.580 0.972", "H -0.218 -1.067 -1.721", "H 2.071 1.760 -2.293", "H 0.869 -1.739 -2.613", "H 1.551 0.326 -1.986"], "saddle 1": ["F 0.772 1.540 -2.873", "Ge 0.151 0.813 -1.209", "F 1.490 -0.409 -1.291", "Si -1.868 0.038 -2.244", "Si 0.771 2.817 -0.050", "F -2.227 0.836 1.795", "F 1.627 -2.836 1.952", "O -0.523 -2.866 0.442", "O -0.331 -0.145 0.643", "O 1.539 -0.468 2.151", "H -2.749 -0.667 -1.282", "H -1.491 -0.882 -3.347", "H -2.583 1.211 -2.807", "H 2.227 3.025 -0.259", "H 0.479 2.734 1.401", "H 0.023 3.952 -0.647", "H 2.342 -0.072 1.777", "H -0.288 -3.181 -0.444", "H 0.310 -2.953 0.981", "H -1.436 0.419 1.311", "H 1.640 -1.561 2.081", "H -0.529 -1.106 0.491", "H 0.654 -0.241 1.428"], "intermediate 1": ["F 2.956 0.718 -0.844", "Ge 1.569 -0.228 0.094", "F 0.024 -1.323 0.934", "Si 2.979 -1.908 1.053", "Si 0.727 1.801 1.051", "F -2.708 2.165 -1.228", "F -3.196 1.241 0.840", "O 0.823 -0.695 -1.528", "O -1.772 -0.309 -2.129", "O -2.331 -1.001 0.264", "H 2.586 -3.235 0.513", "H 4.412 -1.664 0.747", "H 2.798 -1.916 2.528", "H -0.309 1.552 2.083", "H 0.155 2.638 -0.034", "H 1.862 2.535 1.670", "H -2.690 -0.098 0.612", "H -2.938 1.777 -0.278", "H 1.407 -0.359 -2.227", "H -0.790 -0.373 -1.978", "H -2.000 0.637 -2.014", "H -1.370 -1.132 0.614", "H -2.192 -0.822 -0.744"], "saddle 2": ["F -0.250 1.786 1.079", "Ge -1.383 0.488 0.478", "F -2.492 0.658 1.953", "Si -2.887 1.400 -1.152", "Si -0.553 -1.704 0.987", "F -1.318 -1.247 -2.102", "F 3.596 -2.292 -0.528", "O 2.174 0.920 2.091", "O 0.308 0.374 -1.415", "O 2.759 -0.028 -0.411", "H -2.200 1.727 -2.420", "H -3.966 0.408 -1.365", "H -3.463 2.634 -0.558", "H -0.110 -1.667 2.404", "H 0.564 -2.121 0.118", "H -1.706 -2.628 0.861", "H 1.987 0.225 2.740", "H 3.225 -1.345 -0.471", "H 1.296 1.280 1.851", "H 2.621 0.264 0.525", "H -0.348 -0.353 -1.825", "H 1.864 0.074 -0.838", "H 0.283 1.146 -2.000"], "intermediate 2": ["F -2.084 1.088 0.744", "Ge -0.537 -0.022 1.123", "F -1.185 -1.155 -0.164", "Si 1.044 1.632 0.397", "Si -1.279 -0.715 3.292", "F 0.101 1.023 -3.139", "F 0.975 -1.313 1.293", "O 2.455 -1.884 -0.838", "O 0.333 -1.246 -2.386", "O -2.312 1.816 -1.884", "H 0.366 2.831 -0.152", "H 1.822 2.021 1.602", "H 1.967 1.059 -0.609", "H -2.487 0.032 3.723", "H -1.585 -2.167 3.232", "H -0.181 -0.485 4.264", "H 1.966 -1.679 -0.002", "H 1.200 -1.439 -1.935", "H 3.190 -1.253 -0.861", "H 0.242 0.051 -2.819", "H -0.317 -1.305 -1.651", "H -1.463 1.557 -2.291", "H -2.232 1.554 -0.942"], "saddle 3": ["F -1.538 -0.863 0.767", "Ge -0.682 -0.378 -0.985", "F -1.142 -2.126 -1.601", "Si -2.894 0.520 -1.464", "Si 0.799 0.159 -2.855", "F 0.814 -1.150 -0.119", "F -0.171 1.325 -0.072", "O 1.925 1.691 1.341", "O 2.040 -0.428 2.658", "O -0.352 -0.982 3.013", "H -3.958 -0.525 -1.409", "H -3.304 1.599 -0.518", "H -2.971 1.117 -2.834", "H 1.284 -1.051 -3.588", "H 0.142 1.023 -3.884", "H 2.021 0.899 -2.418", "H 2.035 0.473 2.097", "H 2.684 1.791 0.745", "H 1.125 1.560 0.748", "H 2.419 -1.113 2.078", "H 1.015 -0.698 2.821", "H -0.816 -0.963 2.117", "H -0.473 -1.880 3.361"], "intermediate 3": ["F 2.469 0.823 1.388", "Ge 0.861 -0.045 0.903", "F 1.287 0.411 -0.954", "Si 1.855 -2.203 0.365", "Si -0.054 -0.095 3.162", "F -0.924 -0.756 0.183", "F 0.019 1.715 0.787", "O -1.996 0.234 -1.788", "O 0.109 0.015 -3.239", "O -1.694 2.631 -0.947", "H 3.333 -2.117 0.171", "H 1.629 -3.209 1.446", "H 1.288 -2.787 -0.885", "H 0.247 -1.382 3.860", "H -1.537 0.061 3.182", "H 0.507 0.990 4.019", "H 0.277 -0.884 -3.560", "H -1.986 1.230 -1.529", "H -1.597 -0.229 -0.947", "H -1.254 0.126 -2.486", "H 0.655 0.112 -2.413", "H -1.043 2.354 -0.246", "H -2.451 3.007 -0.472"], "saddle 4": ["F -0.815 1.669 1.027", "Ge -1.571 -0.142 1.211", "F -2.183 -1.840 1.650", "Si -2.571 0.007 -0.943", "Si 0.487 -1.913 -0.789", "F -0.078 -0.491 2.181", "F -2.577 0.553 2.544", "O 1.540 2.113 0.336", "O 1.222 1.105 -1.989", "O 2.530 0.169 1.692", "H -2.716 -1.364 -1.479", "H -1.727 0.857 -1.807", "H -3.922 0.630 -0.814", "H 1.905 -2.104 -0.257", "H 0.705 -2.508 -2.177", "H -0.155 -3.127 -0.145", "H 0.758 0.293 -1.649", "H 0.577 2.006 0.658", "H 1.491 1.790 -0.641", "H 2.868 -0.507 1.081", "H 0.542 1.585 -2.490", "H 2.048 1.381 0.849", "H 1.643 -0.163 1.951"], "intermediate 4": ["F 3.629 1.425 0.420", "Ge 2.606 0.368 -0.720", "F 4.067 0.045 -1.691", "Si 1.685 -0.945 1.059", "Si -2.359 0.173 2.014", "F 1.638 -0.564 -2.113", "F 1.841 1.870 -1.355", "O -1.985 -1.918 -0.497", "O -0.904 -0.297 -2.100", "O -0.923 1.961 -0.888", "H 0.843 -0.018 1.847", "H 0.897 -2.065 0.505", "H 2.829 -1.434 1.863", "H -3.661 0.763 2.552", "H -1.694 1.520 1.693", "H -1.668 -0.025 3.359", "H -1.329 -1.004 -1.453", "H -1.343 -2.586 -0.203", "H -2.148 -1.336 0.327", "H -0.983 0.615 -1.628", "H 0.086 -0.472 -2.149", "H 0.040 2.129 -0.891", "H -1.160 1.794 0.047"], "saddle 5": ["F -0.160 1.958 2.024", "Ge -1.725 1.164 1.609", "F -2.743 1.260 3.072", "Si -2.258 -0.045 -0.386", "Si 1.305 0.823 -2.291", "F -2.365 2.827 1.082", "F -0.979 -0.449 2.370", "O 2.086 0.901 0.833", "O 1.333 -1.304 1.495", "O 1.197 -2.580 -0.828", "H -2.711 0.894 -1.434", "H -3.346 -0.976 -0.002", "H -1.051 -0.789 -0.794", "H 1.092 -0.618 -2.770", "H -0.035 1.364 -2.765", "H 2.150 1.281 -3.473", "H 1.748 -0.237 1.170", "H 1.402 1.467 1.253", "H 1.879 0.950 -0.190", "H 1.225 -1.829 0.645", "H 0.421 -1.100 1.837", "H 1.151 -1.869 -1.498", "H 0.385 -3.094 -0.961"], "the products' complex": ["F 0.662 0.815 -1.643", "Ge -0.986 1.509 -1.440", "F -0.259 3.181 -1.809", "Si -2.035 2.074 0.636", "Si 1.985 0.897 1.344", "F -1.777 1.537 -3.043", "F -1.603 -0.296 -1.287", "O 1.827 -1.747 -1.879", "O -1.338 -1.967 0.803", "O 1.054 -3.230 0.365", "H -1.645 3.441 1.042", "H -1.604 1.069 1.634", "H -3.496 1.982 0.403", "H 3.093 0.743 0.373", "H 1.220 2.132 1.041", "H 2.547 1.008 2.714", "H 1.565 -2.278 -1.093", "H -1.435 -1.344 0.047", "H 1.373 -0.893 -1.764", "H 0.853 -4.149 0.135", "H -1.258 -1.394 1.581", "H 0.176 -2.815 0.557", "H 1.082 -0.274 1.282"], "saddle 6": ["F -2.158 -2.028 2.179", "Ge -1.404 -0.662 1.262", "F -1.139 -1.620 -0.260", "Si -1.078 1.166 2.773", "Si -0.541 1.694 -0.855", "F 0.373 -1.362 1.761", "F -3.043 -0.136 0.566", "O 1.938 0.042 0.370", "O 2.711 -1.246 -1.661", "O 0.238 -1.701 -2.617", "H 0.330 1.606 2.675", "H -1.368 0.697 4.155", "H -2.006 2.262 2.416", "H -1.434 2.775 -0.292", "H -1.417 1.160 -1.965", "H 0.405 2.557 -1.673", "H 3.220 -0.686 -2.269", "H 1.839 -1.417 -2.114", "H 1.475 -0.617 0.983", "H -0.078 -0.999 -3.207", "H 2.301 -0.485 -0.457", "H -0.288 -1.596 -1.796", "H 1.123 0.594 0.022"], "intermediate 5": ["F -2.417 -1.925 -1.533", "Ge -0.824 -1.292 -0.804", "F -1.409 0.425 -0.949", "Si -1.191 -2.123 1.420", "Si 0.678 -1.862 -2.585", "F 1.818 1.954 -1.241", "F 0.766 3.734 -0.268", "O 1.126 -0.246 0.044", "O 0.536 0.798 2.490", "O -1.158 2.383 1.043", "H -1.994 -1.116 2.155", "H 0.098 -2.368 2.105", "H -1.954 -3.388 1.297", "H 1.689 -2.803 -2.046", "H -0.080 -2.504 -3.685", "H 1.336 -0.624 -3.067", "H -1.355 1.698 0.376", "H 1.387 0.559 -0.475", "H 0.997 0.091 0.967", "H -0.097 1.438 2.073", "H 1.252 1.346 2.845", "H 1.294 2.863 -0.755", "H -0.498 2.960 0.593"]}, "notes_on_the_results": {"doubts": ["The structures' own method gives a barrier 31 kJ/mol higher, so ωB97M-V's own saddle may lie elsewhere."]}, "run_times": ["search by a learned potential (OrbMol-v2) plus a model of solvation, 3 runs (11 to 23 atoms): 32 to 1,053 s each on 16 vCPUs (AMD EPYC).", "convergence of saddles, with the descents to their ends, by B3LYP-D4 in C-PCM water, in PySCF, 10 runs (23 atoms): 291 to 2,148 s each on 8 vCPUs (AMD EPYC).", "relaxation of the lowest candidates by B3LYP-D4 in C-PCM water, in PySCF, 7 runs (23 atoms): 199 to 496 s each on 8 vCPUs (AMD EPYC, Intel Xeon).", "vibrations by B3LYP-D4 in C-PCM water, in PySCF, 13 runs (23 atoms): 597 to 924 s each on 16 vCPUs (AMD EPYC, Intel Xeon).", "def2-TZVPD single points in PySCF, in four functionals in SMD water, and in ωB97M-V also in C-PCM and a vacuum, 20 runs (2 to 23 atoms): 11 to 1,030 s each on 4 vCPUs (AMD EPYC, Intel Xeon).", "relaxation of the lowest candidates by B3LYP-D4 in C-PCM water, in PySCF, 5 runs (2 to 12 atoms): 12 to 107 s each on 4 vCPUs (AMD EPYC, Intel Xeon).", "vibrations by B3LYP-D4 in C-PCM water, in PySCF, 5 runs (2 to 12 atoms): 7 to 208 s each on 4 vCPUs (AMD EPYC, Intel Xeon).", "search by a learned potential (OrbMol-v2) plus a model of solvation, 3 runs (2 to 8 atoms): 11 to 167 s each on 4 vCPUs (AMD EPYC)."]}